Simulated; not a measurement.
{"formula": "VFeP", "space_group": "Pnma", "property": "relaxed structure and formation energy", "method": {"name": "r²SCAN", "program": "dft", "known_error": "On magnetic metals in our tests, it missed measured formation enthalpies by 0.08 eV per atom and volumes by 2% on average. Its competing phases and elements may have used any of our builds. Put on one zero, their energies agreed within 0.13 meV per atom in nine of ten, but about one magnetic run in fifty ended in another state."}, "notes": ["A learned potential took the relaxation's first steps, and DFT finished it. No distortion of lower symmetry was looked for, except any that an order of spins or orbitals brings, so the crystal may be unstable against one.", "The hull is built from a list of measured and predicted phases of these elements, in the same method. Most of those were relaxed by a learned potential and then loosely by DFT, which in a few left the potential's cell as it was.", "In our tests the cohesive energies of 22 transition metals missed by 0.4 eV per atom on average, and a compound carries its elements' errors in proportion.", "The formation energy is relative to bcc V, ferromagnetic bcc Fe and black P (measured enthalpies usually start from red P or else from white P, which lies higher).", "r²SCAN puts the magnetic metals Cr, Fe and Co too low in energy beside many of their compounds, so one that has been made can seem unstable, most of all where that element is among its competing phases. In our tests, the formation energies of CoSb, Co₂P, Zr₂Co, HfCo₂, FeGe, FeSi and Cr₃Si lay about 0.1 to 0.2 eV per atom above measured ones, but those of Pt's alloys with Cr or Fe (CrPt₃, FePt, FePt₃ and Fe₃Pt) lay about as far below."], "caution": "Some of these results are doubtful; see the notes after them.", "structure": {"cell": {"a": 5.856, "b": 3.486, "c": 6.623}, "sites": [["V", "4c", 0.0234, 0.25, 0.1761], ["Fe", "4c", 0.1428, 0.25, 0.5628], ["P", "4c", 0.2707, 0.25, 0.8782]], "relaxed_in": "r²SCAN", "before_relaxation": {"source": "a calculated one from the Materials Project", "space_group": "Pnma", "cell": {"a": 5.888, "b": 3.493, "c": 6.7}, "sites": [["V", "4c", 0.0256, 0.25, 0.1736], ["Fe", "4c", 0.1433, 0.25, 0.5615], ["P", "4c", 0.2697, 0.25, 0.8753]]}}, "values": {"formation_energy_eV_per_atom": -0.709, "energy_above_hull_meV_per_atom": 0, "cohesive_energy_eV_per_atom": 4.95, "band_gap_eV": 0.0, "states_at_fermi_level_per_eV_per_atom": 0.24, "unenhanced_sommerfeld_coefficient_mJ_per_K2_per_mol_of_atoms": 0.55, "density_g_per_cm3": 6.77, "volume_Å3_per_atom": 11.27, "magnetic_order": "antiferromagnetic", "kind_of_order_is_decided_in_this_method": true, "net_moment_μB_per_formula_unit": 0.0, "dimensions_of_bonding": 3, "is_polar": false, "nearest_neighbours_Å": {"Fe–P": 2.19, "V–P": 2.45}, "neighbours": {"V": "5 P (1 at 2.45, 2 at 2.48 and 2 at 2.51 Å), 6 Fe at 2.64 to 2.73 Å and 4 V (2 at 2.92 and 2 at 3.09 Å) [1 more P at 3.30 Å]", "Fe": "4 P (2 at 2.19, 1 at 2.21 and 1 at 2.22 Å), 2 Fe at 2.56 Å and 6 V at 2.64 to 2.73 Å [FeP₄ tetrahedron, angles 100 to 117°]", "P": "4 Fe (2 at 2.19, 1 at 2.21 and 1 at 2.22 Å) and 5 V (1 at 2.45, 2 at 2.48 and 2 at 2.51 Å)"}, "lowest_mixture_of_other_formulas": [{"formula": "V4P3", "space_group": "Cmcm", "share_of_atoms": 0.583, "formation_energy_eV_per_atom": -0.933, "structure_is_from": "the Materials Project"}, {"formula": "Fe3P", "space_group": "I-4", "share_of_atoms": 0.333, "formation_energy_eV_per_atom": -0.264, "structure_is_from": "the Materials Project"}, {"formula": "Fe", "share_of_atoms": 0.083}], "energy_above_that_mixture_meV_per_atom": -76}, "notes_on_the_results": {"notes": ["The states at the Fermi level are averaged over about 0.1 eV. Its bands overlap so little that this average may be what gives it most of them, so they and the Sommerfeld coefficient are only rough.", "Through its 5 P, V shares edges with 6 V and 6 Fe, and corners with 8 V (V–P–V 136 to 138°) and 8 Fe. Through its 4 P, Fe shares edges with 6 V and 2 Fe, and corners with 8 V and 8 Fe (Fe–P–Fe 106 to 127°).", "Learned potentials relaxed some other structures of this formula and put them higher, and DFT didn't calculate them, so one may still be lower. The nearest are in space groups P-62m and F-43m, and are estimated to lie about 35 and 90 meV per atom higher.", "The relaxed crystal is itself among the listed phases, one from the Materials Project, and the Materials Project or the COD lists a sample in its space group.", "DFT often gives a metal weak moments that the real one lacks, so this one's may not be real.", "It has no gap, as the valence and conduction bands overlap, by at least 0.10 eV."]}, "run_times": {"relaxation_and_ground_state": ["r²SCAN single point, 10 runs (12 atoms): from 10 s (320 k-points, light settings) to 54 s (320 k-points, spin-polarised, light settings) on 4 vCPUs (AMD EPYC), summing to 3.7 min.", "r²SCAN single point, 16 runs (spin-polarised): from 8 s (12 atoms, 320 k-points, light settings) to 45 s (24 atoms, 192 k-points, light settings) on 16 vCPUs (AMD EPYC), summing to 6.8 min.", "r²SCAN relaxation, 6 runs (12 atoms): from 9 s (280 k-points, 7 steps) to 40 s (320 k-points, spin-polarised, 6 steps) on 16 vCPUs (AMD EPYC), summing to 2.5 min.", "r²SCAN relaxation, with its SCF unconverged (12 atoms, 240 k-points, spin-polarised, 5 steps): 3.2 min on 16 vCPUs (AMD EPYC).", "r²SCAN relaxation (12 atoms, 240 k-points, spin-polarised, 15 steps): 16 min on 16 vCPUs (AMD EPYC).", "r²SCAN single point with band energies, 5 runs (12 atoms, 600 k-points, spin-polarised): from 25 s (bands at 29 k-points) to 53 s (bands at 445 k-points) on 16 vCPUs (AMD EPYC), summing to 3.4 min.", "Together these used 8.6 vCPU-hours."]}}